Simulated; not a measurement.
{"formula": "NaLa(SO4)2", "space_group": "P-1", "property": "vacancy", "of": {"defect": "Na vacancy", "charge": 0}, "method": {"name": "r²SCAN supercell, relaxed in a fixed cell", "program": "dft", "known_error": "In 25 pure metals the vacancy's energy was 0.3 eV from the measured one on average and up to 1.1 eV off, and five vacancies other than O's in compounds with a gap were 0.2 to 1.1 eV too low; no alloy or metallic compound was checked, and of magnetic compounds only two oxides, whose O vacancies were 0.3 and 0.9 eV too high."}, "notes": ["It is in a supercell of 96 atoms that repeats every 10.8 Å.", "In the compound the chemical potential of Na is at most its element's, and wherever it is lower, the vacancy costs less by as much.", "Only the neutral defect was calculated, though in a crystal with a gap a charged one may cost less.", "The remaining notes are on the crystal's structure and ground state.", "The gap in r²SCAN is typically 20 to 30% too narrow, by our tests."], "caution": "Some of these results are doubtful; see the notes after them.", "structure": {"cell": {"a": 6.449, "b": 6.757, "c": 7.083, "alpha": 87.47, "beta": 88.37, "gamma": 77.68}, "sites": [["Na", "2i", 0.0812, 0.211, 0.1514], ["La", "2i", 0.3787, 0.2719, 0.6769], ["S", "2i", 0.1219, 0.7018, 0.3382], ["S", "2i", 0.3953, 0.8003, 0.8241], ["O", "2i", 0.013, 0.6224, 0.186], ["O", "2i", 0.0389, 0.2374, 0.5106], ["O", "2i", 0.2208, 0.8699, 0.2703], ["O", "2i", 0.2291, 0.9786, 0.8718], ["O", "2i", 0.3037, 0.542, 0.4087], ["O", "2i", 0.2965, 0.6273, 0.7967], ["O", "2i", 0.4398, 0.2515, 0.0313], ["O", "2i", 0.5019, 0.1365, 0.3548]], "relaxed_in": "r²SCAN", "starting_structure": "a calculated one from the Materials Project"}, "values": {"formation_energy_with_its_atom_put_in_its_element_eV": 6.03, "the_same_with_no_atom_moved_eV": 6.26, "element_as": "bcc Na (space group Im-3m)", "change_of_net_moment_muB": 1.0}, "ground_state": {"method": "r²SCAN", "program": "dft", "energy_above_hull_meV_per_atom": 0, "magnetic_order": "none"}, "notes_on_the_results": {"notes": ["Relaxing moves the nearest atoms: 8 O by 0.01 to 0.16 Å outwards.", "The crystal's gap in r²SCAN is 5.14 eV, and the vacancy leaves 1.0 holes in the valence band or near it.", "Many real oxides, nitrides and halides trap a hole on one or two anions beside a cation's vacancy, and a functional without exact exchange tends to spread it. So such a vacancy's empty levels may lie much deeper in the gap, and nothing here shows that it is a shallow acceptor.", "A learned potential (PET-OMat) gave DFT its first guess, and found no other low minimum by pushing the atoms around this vacancy.", "The remaining notes are on the crystal's structure and ground state.", "Learned potentials relaxed some other structures of this formula and put them higher, and DFT didn't calculate them, so one may still be lower."]}, "run_times": {"this_property": ["The learned potential PET-OMat, relaxations of a supercell with a vacancy (95 atoms, 1 defect position): 3.8 min on 16 vCPUs (AMD EPYC).", "r²SCAN relaxation in a fixed cell, 3 runs (8 k-points): from 44 s (95 atoms, 5 steps) to 91 s (95 atoms, spin-polarised, 6 steps) on 16 vCPUs (AMD EPYC), summing to 3.0 min.", "r²SCAN single point, 5 runs: from 7 s (24 atoms, 72 k-points) to 2.1 min (95 atoms, 18 k-points, spin-polarised) on 16 vCPUs (AMD EPYC), summing to 4.7 min.", "r²SCAN single point (24 atoms, 32 k-points): 13 s on 4 vCPUs (AMD EPYC).", "Together these used 3.1 vCPU-hours.", "Its runs, timed or not, include those on the perfect crystal, but not any shared ones behind its element's energy."]}}